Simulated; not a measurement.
{"formula": "Sc5HfAs6", "space_group": "C2/m", "property": "optical response and colour of a metal", "method": {"name": "r²SCAN", "program": "dft", "known_error": "In our tests on 21 metals, its reflectance near 633 nm missed the measured one by 4 percentage points in the median, but by 19 to 28 in copper, TiN and AuAl₂, and in an earlier test by 38 in VN."}, "notes": ["The spectrum is that of independent particles, without local fields or spin–orbit coupling. The free electrons' damping isn't calculated, but taken as 0.1 eV. The transitions between bands are smeared by 0.1 eV, and their lifetimes, which would smooth peaks and dips, are left out.", "A reflectance is a flat surface's at normal incidence, and the colour is that of its mirror reflection in daylight. They and ε are means over polarisations. The film is free-standing and has that mean ε, and the sunlight is AM1.5G. The sphere is far smaller than the wavelength, and a value for a range is a mean over photon energy.", "The lowest plasmon is taken as the first energy at which ε₁ rises through zero with an ε₂ under 2, or under 5 if that zero is sharp. The strongest peak of energy loss can lie far higher. Over 8 eV ε₁ often grazes zero, so the plasmon can be many eV wide, and another zero could have counted. Its energy hasn't been tested against measurement."], "values": {"unscreened_plasma_energy_of_free_electrons_eV": 3.57, "least_unscreened_plasma_energy_over_polarisations_eV": 3.51, "polarisation_of_plasmon_and_onset": "none, as they are those of the mean ε", "lowest_plasmon_eV": 17.66, "interband_onset_eV": null, "reflectance_percent": {"450 nm": 41, "550 nm": 42, "633 nm": 40, "650 nm": 40}, "permittivity_at_633_nm": {"ε1": 11, "ε2": 12}, "interband_ε2": {"0.5 eV": 1.6, "0.75 eV": 4.3, "1 eV": 7.7, "1.25 eV": 9.6, "1.5 eV": 9.8, "2 eV": 12, "3 eV": 12, "5 eV": 9.9}, "colour_CIELAB": {"L*": 71, "a*": -1, "b*": 1, "C*": 2}, "sunlight_absorbed_by_an_opaque_piece_percent": 59, "daylight_through_a_10_nm_film_percent": 31, "width_of_hyperbolic_range_eV": 0.0, "absorption_of_a_small_sphere_in_water_um2_per_um3": {"400 to 700 nm": 12, "700 to 1350 nm": 5.7}, "mean_interband_ε2_from_800_to_2500_nm": 7.0}, "structure": {"cell": {"a": 6.685, "b": 11.571, "c": 6.68, "beta": 109.48}, "sites": [["Sc", "2a", 0, 0, 0], ["Sc", "4g", 0, 0.3326, 0], ["Sc", "4h", 0, 0.1664, 0.5], ["Hf", "2d", 0, 0.5, 0.5], ["As", "4i", 0.2519, 0, 0.7491], ["As", "8j", 0.2486, 0.3343, 0.7488]], "relaxed_in": "r²SCAN", "starting_structure": "a calculated one from the Alexandria database"}, "ground_state": {"method": "r²SCAN", "program": "dft", "energy_above_hull_meV_per_atom": 0, "magnetic_order": "none"}, "notes_on_the_results": {"notes": ["The free electrons' plasma energy is 3.57 eV (3.6 at 30° from a, 3.6 at 10° from c and 3.5 along b). The mean ε₁ first rises through zero at 0.81 eV, but with an ε₂ of 7.3 that is too damped to count as a plasmon. The lowest zero that is sharp, or has little loss, is the plasmon at 17.66 eV.", "Up to 8 eV, the mean ε₂ of the transitions between bands has local peaks of 14 at 2.3 eV and 7.3 at 7.2 eV. It is already over 1 at 0.3 eV, the lowest energy that is looked at, so no onset is given. A clear window, in which it stays under 1 just above the plasmon, is looked for only where the plasmon lies under 5 eV.", "Between 0.5 and 5 eV, a small sphere of it in water absorbs with its most prominent peak at 0.76 eV, where its cross-section for each volume is 11 μm² per μm³ and ε is −2.5 + 7.2i for the polarisation that absorbs most. By 5 eV that cross-section has risen further, to 51. The sphere's plasmon needs ε₁ near −3.5 and a small ε₂.", "From 6.75 eV to 6.89 eV, ε₁ is negative for one polarisation and positive for another, and that is the widest of several such stretches. But to count as hyperbolic it has to be larger in size than ε₂ in both, and no such range is 0.05 eV wide. Within that stretch it comes nearest at 6.82 eV, where ε is −0.26 + 5.5i along b and 0.29 + 5.9i at 14° from c."]}, "run_times": {"this_property": ["r²SCAN single point with independent-particle optics (12 atoms, 294 k-points, 188 bands, k·p interpolation between the k-points): 85 s on 16 vCPUs (AMD EPYC)."]}}